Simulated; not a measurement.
{"formula": "Cd2Co3O8", "space_group": "P-1", "property": "relaxed structure and formation energy", "method": {"name": "r²SCAN+U (U = 2.3 eV on Co)", "program": "dft", "known_error": "On oxides and halides with a U in our tests, it missed measured formation enthalpies by 0.03 eV per atom and volumes by 1% on average. Its competing phases and elements may have used any of our builds. Put on one zero, their energies agreed within 0.13 meV per atom in nine of ten, but about one magnetic run in fifty ended in another state."}, "notes": ["A learned potential took the relaxation's first steps, and DFT finished it. No distortion of lower symmetry was looked for, except any that an order of spins or orbitals brings, so the crystal may be unstable against one.", "The hull is built from a list of measured and predicted phases of these elements, in the same method. Most of those were relaxed by a learned potential and then loosely by DFT, which in a few left the potential's cell as it was.", "The energies of the metals with a U, and of O₂, F₂ and Cl₂, each have a shift that is fitted to measured formation enthalpies.", "A label such as Co1 counts that element's sites, in the structure's order.", "The formation energy is relative to hcp Cd, Co's fitted energy and O₂'s fitted energy.", "In our tests on oxides, the gap in r²SCAN with a U missed measured ones by 0.5 eV on average, and was about as often too wide as too narrow.", "r²SCAN+U can choose the wrong magnetic order, or give one to a crystal that really has none.", "With a U, an order of the d orbitals can distort a crystal far more than it really does."], "caution": "Some of these results are doubtful; see the notes after them.", "structure": {"cell": {"a": 4.875, "b": 5.705, "c": 6.049, "alpha": 62.59, "beta": 72.63, "gamma": 89.78}, "sites": [["Cd", "2i", 0.17, 0.7166, 0.5563], ["Co", "1a", 0, 0, 0], ["Co", "2i", 0.4935, 0.2563, 0.9992], ["O", "2i", 0.1081, 0.6806, 0.1973], ["O", "2i", 0.1123, 0.1238, 0.201], ["O", "2i", 0.407, 0.0914, 0.8053], ["O", "2i", 0.4601, 0.5924, 0.7938]], "relaxed_in": "r²SCAN+U (U = 2.3 eV on Co)", "before_relaxation": {"source": "a calculated one, made by putting other elements into a structure from the Materials Project or the Crystallography Open Database and relaxing it with the learned potential PET-OMat", "space_group": "C2/m", "cell": {"a": 10.861, "b": 5.787, "c": 4.905, "beta": 109.34}, "sites": [["Cd", "4i", 0.2796, 0, 0.8315], ["Co", "2a", 0, 0, 0], ["Co", "4h", 0, 0.2557, 0.5], ["O", "4i", 0.096, 0, 0.4055], ["O", "4i", 0.3991, 0, 0.5415], ["O", "8j", 0.0996, 0.22, 0.8875]]}}, "values": {"formation_energy_eV_per_atom": -1.078, "energy_above_hull_meV_per_atom": 36, "band_gap_eV": 1.25, "gap_is_direct": false, "least_direct_gap_eV": 1.37, "density_g_per_cm3": 6.25, "volume_Å3_per_atom": 10.83, "magnetic_order": "ferrimagnetic", "kind_of_order_is_decided_in_this_method": false, "net_moment_μB_per_formula_unit": 1.0, "dimensions_of_bonding": 3, "is_polar": false, "nearest_neighbours_Å": {"Co–O": 1.78, "Cd–O": 2.2}, "neighbours": {"Cd": "6 O at 2.20 to 2.42 Å [CdO₆ trigonal prism]", "Co1 and Co2": "6 O at 1.78 to 1.94 Å [CoO₆ octahedron, angles 80 to 100°]", "O1 and O2": "2 Co at 1.82 to 1.88 Å (100 to 101° apart) and 2 Cd at 2.21 to 2.42 Å", "O3": "3 Co (1 at 1.91 and 2 at 1.94 Å) and 1 Cd at 2.31 Å", "O4": "2 Co at 1.78 and 1.88 Å (99° apart) and 1 Cd at 2.20 Å"}, "shortest_distances_of_other_pairs_Å": {"Co–Co": 2.79, "Cd–Co": 3.2, "Cd–Cd": 3.4}, "lowest_mixture_of_other_formulas": [{"formula": "Co3O4", "space_group": "Fd-3m", "share_of_atoms": 0.538, "formation_energy_eV_per_atom": -1.309, "structure_is_from": "the Materials Project"}, {"formula": "CdO", "space_group": "Fm-3m", "share_of_atoms": 0.308, "formation_energy_eV_per_atom": -1.331, "structure_is_from": "the Materials Project"}, {"formula": "O2", "share_of_atoms": 0.154}], "energy_above_that_mixture_meV_per_atom": 36}, "notes_on_the_results": {"notes": ["The crystal's relaxation began in space group C2/m with 13 atoms in the primitive cell, and didn't keep that symmetry.", "Through its 6 O, Cd shares edges with 2 Cd and 3 Co, and corners with 7 Co. Through its 6 O, Co1 shares edges with 2 Cd and 4 Co, and corners with 6 Cd. Through its 6 O, Co2 shares edges with 2 Cd and 4 Co, and corners with 4 Cd.", "No other structure of this formula was found to lie lower.", "The magnetic order is undecided, since the lowest states are too close to rank with confidence.", "Occupations of the d shells' natural orbitals, out of 1 for each spin, with U = 2.3 eV on Co: Co1, majority 0.99 × 3, 0.56, 0.52 and minority 0.99 × 2, 0.50, 0.33, 0.20; Co2, majority 0.99 × 3, 0.52, 0.50 and minority 0.99 × 2, 0.48, 0.35, 0.29.", "The electrons with a U may settle in several states, and this is the lowest that a search found in this cell. The orbitals with a U have less symmetry than the starting structure, and the atoms were free to follow.", "The band gap runs from the top of the valence bands at a point near k = (0.32, 0.07, 0.17) in the minority spin to the bottom of the conduction bands at a point near k = (0.44, −0.19, 0.16) in the other. The least direct gap within one spin lies at a point near k = (0.42, 0.08, 0.21). Here k is in the reciprocal axes of the conventional cell."]}, "run_times": {"relaxation_and_ground_state": ["r²SCAN+U single point, 18 runs (13 atoms): from 9 s (64 k-points, light settings) to 84 s (64 k-points, spin-polarised) on 4 vCPUs, summing to 9.3 min.", "r²SCAN+U single point, 22 runs (spin-polarised): from 8 s (26 atoms, 32 k-points, light settings) to 41 s (26 atoms, 144 k-points) on 16 vCPUs (AMD EPYC), summing to 6.1 min.", "r²SCAN+U search for the lowest filling of the orbitals, 4 runs (13 atoms, spin-polarised, light settings): from 53 s to 5.7 min (both of those: 3×3×3 k-mesh) on 4 vCPUs (Intel Xeon), summing to 13 min.", "r²SCAN+U relaxation (13 atoms, 135 k-points, spin-polarised, 6 steps): 5 s on one H100 GPU.", "r²SCAN+U relaxation, 2 runs (13 atoms, spin-polarised, 6 steps): 48 s (64 k-points) and 72 s (150 k-points) on 4 vCPUs (Intel Xeon 6975P-C).", "r²SCAN+U relaxation, 5 runs (spin-polarised): from 31 s (13 atoms, 288 k-points, 2 steps) to 3.4 min (13 atoms, 280 k-points, 15 steps) on 16 vCPUs (AMD EPYC), summing to 7.3 min.", "r²SCAN+U single point (13 atoms, 64 k-points, spin-polarised): 96 s on 4 vCPUs (Intel Xeon 6975P-C).", "r²SCAN+U single point with band energies, 2 runs (13 atoms, 288 k-points, spin-polarised): 28 s (bands at 30 k-points) and 50 s (bands at 247 k-points) on 16 vCPUs (AMD EPYC).", "r²SCAN+U single point with band energies (13 atoms, 288 k-points, bands at 67 k-points, spin-polarised): 2.6 min on 4 vCPUs (Intel Xeon 6975P-C).", "Together these used 5.8 vCPU-hours and 5 s of an H100."]}}